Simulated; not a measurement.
{"formula": "TaAu3Po4", "space_group": "P-43m", "property": "relaxed structure and formation energy", "method": {"name": "r²SCAN+rVV10", "program": "our DFT code", "known_error": "On compounds with a large volume per atom in our tests, it missed measured formation enthalpies by 0.06 eV per atom and volumes by 1.7% on average."}, "notes": ["A learned potential took the relaxation's first steps, and DFT finished it. No distortion of lower symmetry was looked for, except any that an order of spins or orbitals brings, so the crystal may be unstable against one.", "The values with spin–orbit coupling rest on a further run, with no atom moved. All the others leave it out. In our tests on six compounds, our DFT code and VASP differed by 0.01 eV per atom on average in the coupling's effect on the formation energy.", "The hull is built from a list of measured and predicted phases of these elements, in the same method. Most of those were relaxed by a learned potential and then loosely by DFT, which in a few left the potential's cell as it was.", "In our tests the cohesive energies of 22 transition metals missed by 0.4 eV per atom on average, and a compound carries its elements' errors in proportion.", "Without spin–orbit coupling, which lowers free atoms of Tl, Pb, Bi and Po, the cohesive energy is too high.", "The density takes Po's mass number as 209.", "The formation energy is relative to bcc Ta, fcc Au and simple cubic Po.", "Our list of phases has no other structure of this formula, so none was compared.", "Nearly all the compounds of Po from which the hull is built are copies of like elements' compounds, so a missing competing phase is likelier than usual.", "Polonium has no stable isotope, so this crystal is radioactive.", "Its two gaps alone don't show whether spin–orbit coupling has inverted the bands.", "Without spin–orbit coupling, the gap in r²SCAN+rVV10 of a compound of Pb, Bi or Po can be far wider than the real one, as it is in PbTe and Bi₂Te₃.", "With spin–orbit coupling a gap in r²SCAN+rVV10 is usually too narrow, unless the bands are inverted, so it needn't be nearer the real one than the gap without."], "caution": "Some of these results are doubtful; see the notes after them.", "structure": {"cell": {"a": 6.311}, "sites": [["Ta", "1a", 0, 0, 0], ["Au", "3d", 0.5, 0, 0], ["Po", "4e", 0.2598, 0.2598, 0.2598]], "relaxed_in": "r²SCAN+rVV10", "before_relaxation": {"source": "a guess, made by putting other elements into another crystal's structure, with its cell estimated from like compounds, by learned potentials and a fit to DFT's volumes", "space_group": "P-43m", "cell": {"a": 6.393}, "sites": [["Ta", "1a", 0, 0, 0], ["Au", "3d", 0.5, 0, 0], ["Po", "4e", 0.2573, 0.2573, 0.2573]]}}, "values": {"formation_energy_eV_per_atom": 0.011, "energy_above_hull_meV_per_atom": 64, "cohesive_energy_eV_per_atom": 3.68, "band_gap_eV": 0.61, "gap_is_direct": false, "least_direct_gap_eV": 0.76, "density_g_per_cm3": 10.62, "volume_Å3_per_atom": 31.43, "magnetic_order": "none", "formation_energy_with_spin_orbit_eV_per_atom": 0.081, "band_gap_with_spin_orbit_eV": 0.39, "least_direct_gap_with_spin_orbit_eV": 0.74, "dimensions_of_bonding": 3, "is_polar": false, "nearest_neighbours_Å": {"Au–Po": 2.77, "Ta–Po": 2.84}, "neighbours": {"Ta": "4 Po at 2.84 Å and 6 Au at 3.16 Å", "Au": "4 Po at 2.77 Å and 2 Ta at 3.16 Å", "Po": "3 Au at 2.77 Å and 1 Ta at 2.84 Å"}, "lowest_mixture_of_other_formulas": [{"formula": "AuPo2", "space_group": "P-3m1", "share_of_atoms": 0.75, "formation_energy_eV_per_atom": -0.021, "structure_is_by_analogy": true}, {"formula": "Ta3Au2", "space_group": "I4/mmm", "share_of_atoms": 0.208, "formation_energy_eV_per_atom": -0.179, "structure_is_by_analogy": true}, {"formula": "Au", "share_of_atoms": 0.042}], "energy_above_that_mixture_meV_per_atom": 64}, "notes_on_the_results": {"notes": ["With a gap as narrow as this crystal's, r²SCAN+rVV10 can put the wrong valley lowest, as it does in Ge.", "The relaxed crystal is itself among the listed phases, one built by analogy with a form of Cu₃TaTe₄.", "No moments survive from a start with parallel spins.", "The band gap is indirect, from R to Γ. The least direct gap lies at Γ."]}, "run_times": {"relaxation_and_ground_state": ["The learned potential PET-MAD, first guess at the structure, which DFT may not use (8 atoms): 10 s on 4 vCPUs (Intel Xeon).", "Our DFT code, r²SCAN+rVV10 single point, 3 runs (8 atoms): from 18 s (54 k-points) to 53 s (256 k-points) on 4 vCPUs (Intel Xeon), summing to 1.8 min.", "Our DFT code, r²SCAN+rVV10 relaxation (8 atoms, 5×5×5 k-mesh, 9 steps): 3.8 min on 4 vCPUs (Intel Xeon).", "Our DFT code, r²SCAN+rVV10 single point with band energies, 2 runs (8 atoms, 5×5×5 k-mesh): 29 s (bands at 11 k-points) and 80 s (bands at 36 k-points) on 4 vCPUs (Intel Xeon).", "Our DFT code, r²SCAN+rVV10+SOC single point with band energies, 2 runs (8 atoms, 54 k-points): 48 s (bands at 8 k-points) and 90 s (with a search for the band edges over many further k-points) on 16 vCPUs (Intel Xeon).", "Together these used 67 vCPU-minutes."]}}